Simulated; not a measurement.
{"formula": "Mg3Al2Si3O12", "space_group": "Ia-3d", "property": "a first look at the phonon spectrum and its stability", "method": {"name": "harmonic phonons in a learned potential, starting from the crystal as relaxed in r²SCAN", "program": "the learned potential PET-MAD", "settings": {"potential": "PET-MAD"}, "run_in": "PET-MAD", "by_quantity": ["standard entropy: PET-MAD, harmonic, on a structure that the potential relaxed and DFT didn't, at 298 K", "heat capacity: PET-MAD, harmonic, at constant volume, on a structure that the potential relaxed and DFT didn't, at 298 K", "highest phonon at Γ without LO–TO splitting: PET-MAD, harmonic, on a structure that the potential relaxed and DFT didn't"], "in_general": "The potential, and not DFT, relaxes the crystal. Force constants come from moving each atom in a supercell. A potential has no electric fields or spins, so the LO–TO splitting is missing. In PET-MAD, 14 of 217 non-magnetic crystals known at room temperature have imaginary modes, and nine in ten of the stable ones' entropies lie within 8% of measured ones (CRC Handbook; Robie and Hemingway, 1995). The potential gives the forces, and no DFT is run. Our own scripts relax the crystal, and find the force constants and frequencies at the calculated wavevectors. phonopy interpolates, and the scripts sum over its modes."}, "notes": ["Harmonic phonons in the learned potential PET-MAD, which learned r²SCAN, from moving each atom in a supercell at least 11 Å across. The potential itself relaxed the crystal, to 9.36 Å³ per atom, and every value here is for that structure, which DFT didn't relax. The potential has no electric fields, so a polar insulator's LO–TO splitting is missing, and the top of its spectrum may be too low.", "Dispersion: the lowest and highest modes' frequencies in cm⁻¹ along three lines from Γ, in the reciprocal axes of the conventional cell, up to the wave that doubles the primitive cell. A point with * is interpolated."], "values": {"has_no_imaginary_phonon_by_a_learned_potential": true, "lowest_optical_phonon_at_Γ_(negative_if_imaginary)_by_a_learned_potential_in_cm⁻¹": 122, "highest_phonon_at_Γ_without_the_LO_shift_by_a_learned_potential_in_cm⁻¹": 1040, "lowest_phonon_among_the_waves_that_double_the_cell_(negative_if_imaginary)_by_a_learned_potential_in_cm⁻¹": 120, "most_imaginary_phonon_(negative_or_0_if_there_is_none)_by_a_learned_potential_in_cm⁻¹": 0, "top_of_the_phonon_spectrum_by_a_learned_potential_in_cm⁻¹": 1045, "mean_phonon_frequency_by_a_learned_potential_in_cm⁻¹": 476, "ratio_of_the_lowest_phonon_gap's_upper_edge_to_its_lower_(1_if_there_is_no_gap)_by_a_learned_potential": 1.2, "zero-point_energy_by_a_learned_potential_in_meV_per_atom": 88.6, "vibrational_entropy_at_298_K_by_a_learned_potential_in_J/(K·mol_of_atoms)": 13.6, "harmonic_heat_capacity_at_298_K_by_a_learned_potential_in_J/(K·mol_of_atoms)": 16.4}, "structure": {"cell": {"a": 11.449}, "sites": [["Mg", "24c", 0.125, 0, 0.25], ["Al", "16a", 0, 0, 0], ["Si", "24d", 0.375, 0, 0.25], ["O", "96h", 0.033, 0.5506, 0.3467]], "relaxed_in": "r²SCAN", "starting_structure": "a measured one from the Crystallography Open Database"}, "notes_on_the_results": {"notes": ["Stability: no mode is imaginary at the wavevectors that were calculated, and the interpolation finds none between them, though it can miss a weak instability to a uniform strain.", "At Γ the optical modes are at 122 (×3), 124 (×3), 132 (×3), 143 (×3), 148, 163 (×3), 174 (×3), 178 (×3), 198 (×3), 205 (×3), 208 (×3), 209 (×2), 210 (×2), 210 (×3), 220 (×3), 225 (×3), 235, 261 (×3), 269 (×3), 274 (×3), 280 (×3), 287 (×3), 291 (×3), 301 (×2), 312, 313, 313, 315 (×2), 319 (×3), 324 (×3), 332 (×3), 333 (×3), 340 (×5), 342 (×3), 342 (×3), 346 (×2), 348 (×3), 361, 368, 370 (×2), 376 (×2), 377 (×3), 378 (×3), 382 (×3), 394, 398 (×3), 416 (×3), 426 (×2), 438, 448 (×3), 451 (×3), 459, 467 (×3), 471 (×3), 483 (×3), 496 (×3), 497 (×3), 501 (×2), 503 (×3), 510, 516 (×2), 525 (×3), 531 (×3), 546 (×2), 555, 564 (×3), 572 (×3), 574, 586 (×3), 619 (×2), 624 (×3), 636 (×3), 637 (×3), 651 (×2), 659 (×3), 700, 841 (×3), 852 (×2), 856 (×3), 856 (×3), 857 (×3), 867 (×3), 886 (×3), 886 (×3), 889 (×2), 893, 894 (×3), 912, 920 (×2), 924 (×2), 938 (×3), 953 (×3), 953 (×3), 1011, 1024 and 1040 (×3) cm⁻¹. The whole spectrum's top is 1045 cm⁻¹.", "On the zone's boundary, where a wave doubles the cell, the lowest mode at each point is 120 cm⁻¹ at H. The softest has 84% of its kinetic energy on Mg. Mg moves furthest.", "Branches, with each element's share of their kinetic energy: 192 from 0 to 700 cm⁻¹ (58% O, 19% Mg, 12% Al, 11% Si); 48 from 840 to 1045 cm⁻¹ (69% O, 29% Si). The gap between them is 140 cm⁻¹ wide, and the frequency of its upper edge is 1.20 times that of its lower edge.", "The mean frequency is 476 cm⁻¹. By element it is 240 for Mg, 435 for Al, 583 for Si and 516 for O. At 298 K the root-mean-square displacement along one axis is 0.096 Å for Mg, 0.058 Å for Al, 0.055 Å for Si and 0.071 Å for O.", "The zero-point energy is 88.6 meV per atom, and the vibrational free energy, with it, is 72 meV per atom at 298 K, 7 at 600 K and −132 at 1000 K. At 298 K the entropy is 13.6 and the heat capacity at constant volume 16.4 J/(K·mol of atoms), which is 66% of 3R. These leave out anharmonicity, thermal expansion and any part of the electrons or spins.", "Along (ζ, 0, 0), ζ = 0: 0 (×3), 122 (×3), 124 (×3), 132 (×3), 143 (×3), 148, 163 (×3), 174 (×3), 178 (×3), 198 (×3), 205 (×3), 208 (×3), 209 (×2), 210 (×2), 210 (×3), …, 953 (×3), 953 (×3), 1011, 1024, 1040 (×3); ζ = 1/2*: 73 (×2), 121 (×2), 121, 122, 122, 125 (×2), 130 (×2), 131, 133, 143 (×2), 148 (×2), 157, 158 (×2), 165, 171, …, 976 (×2), 1020, 1036 (×2), 1037, 1037; ζ = 1: 120 (×4), 123 (×2), 129 (×2), 135 (×6), 148 (×6), 157 (×4), 192 (×4), 212 (×6), 222 (×6), 251 (×6), 254 (×6), 258 (×2), 281 (×6), 282 (×2), 283 (×4), …, 904 (×6), 928 (×2), 957 (×6), 997 (×2), 1031 (×6).", "Along (ζ, ζ, 0), ζ = 0: as above; ζ = 1/4*: 52, 63, 83, 114, 120, 122, 123, 128, 129, 129, 131, 136, 139, 143, 144, …, 1019, 1024, 1036, 1038, 1040; ζ = 1/2*: 97 (×2), 105 (×2), 123 (×2), 124 (×2), 126 (×2), 132 (×2), 137 (×2), 145 (×2), 149 (×2), 162 (×2), 169 (×2), 181 (×2), 182 (×2), 188 (×2), 188 (×2), …, 965 (×2), 977 (×2), 998 (×2), 1034 (×2), 1038 (×2).", "Along (ζ, ζ, ζ), ζ = 0: as above; ζ = 1/2*: 115 (×4), 117 (×4), 126 (×4), 143 (×4), 143 (×4), 182 (×4), 187 (×4), 190 (×4), 211 (×4), 226 (×4), 240 (×4), 242 (×4), 260 (×4), 264 (×4), 269 (×4), …, 915 (×4), 929 (×4), 947 (×4), 997 (×4), 1033 (×4); ζ = 1: 120 (×4), 123 (×2), 129 (×2), 135 (×6), 148 (×6), 157 (×4), 192 (×4), 212 (×6), 222 (×6), 251 (×6), 254 (×6), 258 (×2), 281 (×6), 282 (×2), 283 (×4), …, 904 (×6), 928 (×2), 957 (×6), 997 (×2), 1031 (×6)."]}, "run_times": {"this_calculation": ["The learned potential PET-MAD, relaxation, and finite-displacement phonons in a supercell (160 atoms, 480 displacements): 91 s on 16 vCPUs (AMD EPYC).", "phonopy, phonon spectrum and thermal properties from given force constants (80 atoms): 3 s on 4 vCPUs (AMD EPYC).", "phonopy, phonon dispersion from given force constants (80 atoms): 2 s on 4 vCPUs (AMD EPYC).", "Together these used 25 vCPU-minutes."]}}